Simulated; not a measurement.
{"series": "Guests put into the same voids of amorphous Ru₄₆W₂₈N₂₆, in which only the guest changes", "guest": "La", "host": "amorphous Ru₄₆W₂₈N₂₆", "what": "One extra La atom, put in turn into each cell's roomiest void and the roomiest that lies 4.5 Å or more from that, and the lowest way that was found out of the place in which it comes to rest. That can be the site of a host atom, which it has pushed away. These are single hops, often uphill or with neighbours moving too, and not a path across the film.", "method": "Plane-wave PAW DFT in our DFT code, in neutral cells at the host's own lattice, with a Gaussian smearing of 0.1 eV and no vibrational terms. r²SCAN relaxed the atoms to about 0.025 eV/Å, and ran climbing-image elastic bands to 0.06, at the one k-point (¼, ¼, ¼) and without the program's default test that a top has only one unstable direction. Its energies are single points with a search for lower electronic states, on a shifted 2×2×2 mesh, with a smooth cutoff centred on 510 eV, and are extrapolated to no smearing. PBEsol and RPBE have the same structures, scaled to the host's volume in that functional, with no relaxation or search of their own, so a very low barrier can come out negative. They start from r²SCAN's state, or for a foreign guest from V to Ni afresh, with a moment on it.", "search": "The learned potential PET-MAD-S 1.6 let the guest fall, up to six times, to any lower state that it found within 2 Å or behind a barrier under 0.3 eV. It then pulled it in up to 16 directions until it rested in a well 2 Å or more away, and relaxed up to six of those paths. r²SCAN ran up to four of the lowest. From r²SCAN's start, another learned potential then made bands to up to 32 points around the guest, and r²SCAN ran up to three of the lowest. Where r²SCAN met a lower start, both searches proposed again from there, for up to six rounds in all. r²SCAN's lowest band from the last start that moves the guest 1.8 Å or more is given, with any that ends in a well preferred. In 1 of the voids a like guest's result pointed to a much lower path or site, so its path, or its whole structure with this guest in its place, was tried too, with more rounds from any lower start. ", "definitions": "The solution energy is the cell's with the guest, less the host's and that of an atom of the guest's element. Where the host relaxed to a lower state once the guest was taken out, that state is the reference (host_settled_by_eV). The barrier is the path's top over its start, and the top over the element is the sum of those two. Any settling of the glass along the path counts in its top and end. Where the guest's resting place includes the chief moves of a still lower state, which the same cell reached once a guest was taken out in another run, that one is the reference (host_settled_in_another_run_by_eV). An element's reference is its crystal, relaxed in each functional: double hexagonal close-packed La. A rate is (kT/h) exp(−barrier/kT), with that prefactor assumed, for a guest that is already at the start. It ignores the hop back, and so is no rate of diffusion. Neighbours lie within 0.45 Å of the sum of the two covalent radii. Charges and volumes are Bader's, and are null where the program warned of unstable basins at or beside the guest, and for Be, whose charges proved erratic. Moments are Hirshfeld's, and in a host that is otherwise no magnet a small one on the cell alone may be an artefact. atoms_near lists those within 3.6 Å of the guest, by their x, y and z from it in Å. band is at the one k-point, and gives each image's distance of the guest from its start in Å, and its energy in eV. Of the other bands, an unfinished one was usually stopped as too high, so its top is no saddle, and one to no well ends under 0.05 eV below its top. band's_warnings are the program's own codes. estimated_change_at_a_relaxed_volume_eV comes from the pressures and the bulk modulus, and isn't included in any value.", "lab_check": "This missed its check. It rests on three loose measurements of Cu's activation energy, with a mark of 25% on average. The last probably includes the energy of solution, and our mean top over the element is 58% under it. We found no value that we could use for amorphous Ta–N, Ta–Si–N, Ti–Si–N, W–N or a carbide. In 32 scored cases in metallic glasses the same barrier was on average 53% off, and too low in all. So these single hops' barriers and rates shouldn't be taken for those of long-range diffusion. No solution energy was checked.", "known_errors": "Sites differ, so in nitrides and carbides a case's mean solution energy has a standard error of about 0.24 eV (34% of its typical size), and its mean barrier one of 0.23 eV (18%). In other hosts those are 0.16 eV (26%) and 0.18 eV (16%). A missed path leaves a barrier too high, and a missed site leaves a solution energy too high and usually its barrier too low. A settling of the glass that no run exposed counts as binding, and leaves a solution energy too low. The later rounds of the search lowered the first round's top by over 0.1 eV in 161 of 791 voids. In 5% of hops the motion across the top is chiefly the host's, so the barrier of the guest's own step may differ. In 15 cases, a search twice as hard from another seed moved 90 solution energies by a mean of 0.24 eV (31% of their mean size): 22 down and 14 up by over 0.1 eV, and at worst by 2.0. It moved 88 barriers by a mean of 0.29 eV (22% of their mean size): 22 down and 24 up by over 0.1 eV, and at worst by 2.5. It moved those 15 cases' mean barriers by a mean of 0.16 eV (12% of their mean size). Going from the one k-point to the mesh moved 1309 barriers of voids and vacancies by a mean of 0.05 eV (5% of their mean size), and a 3×3×3 mesh then moved 16 voids' barriers by a mean of 0.02 eV (1% of their mean size). VASP's r²SCAN, on the same structures, differed from 23 barriers by a mean of 0.005 eV (0.5% of their mean size). The test of a top's order left 13 voids' barriers unchanged, 12 of them in metallic glasses. Three more, in trial cells of nitrides, gave no comparison, as the repeat found a lower start. No larger cell was tried.", "the_host": {"cells": "3 periodic cells with no surface, chosen from four or five for a low energy and no strong Bragg peak, though so small a cell can be partly ordered or demixed. Learned potentials quenched them from the melt (NEP89, under 1 GPa, at about 9 and 30 K/ps; PET-MAD-S 1.6 at about 200 K/ps), with springs to keep hot anions from pairing. The learned PET-MAD-S 1.6 annealed each briefly and kept whichever of 400 or more local disturbances, swaps of unlike atoms among them, lowered it, and r²SCAN relaxed it to about zero stress. Such a glass can still settle further, and a deposited film can be more porous, less pure or crystalline.", "atoms_in_a_cell": {"N": 28, "Ru": 50, "W": 30}, "in_r²SCAN_without_spin": {"density_g_cm3": 13.04, "one_cell's_rough_bulk_modulus_GPa": 260, "states_at_the_Fermi_level_per_eV_and_atom": 0.58, "mean_Bader_charges_e": {"N": -1.32, "Ru": -0.07, "W": 1.34}}}, "over_the_voids": {"solution_energy_eV": {"count": 6, "mean": {"r²SCAN": -2.14, "PBEsol": -2.01, "RPBE": -1.7}, "r²SCAN's_range": [-3.75, 0.27], "r²SCAN's_standard_error": 0.7, "methods'_agreement_beyond_0.05_eV": {"on_each_member's_sign": {"agree": 5, "disagree": 0, "too_close_to_tell": 1}, "on_each_pair's_order": {"agree": 13, "disagree": 2}}}, "barrier_eV": {"count": 6, "mean": {"r²SCAN": 3.06, "PBEsol": 3.05, "RPBE": 2.73}, "r²SCAN's_range": [2.09, 4.62], "r²SCAN's_standard_error": 0.39, "methods'_agreement_beyond_0.05_eV": {"on_each_member's_sign": {"agree": 6, "disagree": 0}, "on_each_pair's_order": {"agree": 13, "disagree": 2}}}, "top_over_the_element_eV": {"count": 6, "mean": {"r²SCAN": 0.93, "PBEsol": 1.04, "RPBE": 1.03}, "r²SCAN's_range": [-0.58, 2.73], "r²SCAN's_standard_error": 0.56, "methods'_agreement_beyond_0.05_eV": {"on_each_member's_sign": {"agree": 5, "disagree": 0, "too_close_to_tell": 1}, "on_each_pair's_order": {"agree": 15, "disagree": 0}}}}, "voids": [{"cell": 1, "solution_energy_eV": {"r²SCAN": -2.66, "PBEsol": -2.17, "RPBE": -2.16}, "barrier_eV": {"r²SCAN": 2.09, "PBEsol": 1.64, "RPBE": 1.77}, "top_over_the_element_eV": {"r²SCAN": -0.58, "PBEsol": -0.53, "RPBE": -0.39}, "end_over_start_eV": {"r²SCAN": 0.8, "PBEsol": 0.64, "RPBE": 0.65}, "log10_of_the_hop's_rate_per_s": {"100 °C": {"r²SCAN": -15.3, "PBEsol": -9.2, "RPBE": -11.0, "spread": 6.1}, "400 °C": {"r²SCAN": -2.5, "PBEsol": 0.9, "RPBE": -0.1, "spread": 3.4}}, "in_r²SCAN": {"start's_distance_from_the_void_Å": 0.4, "at_the_start": {"neighbours": {"N": {"count": 7, "shortest_Å": 2.42, "mean_Å": 2.61}, "Ru": {"count": 5, "shortest_Å": 2.96, "mean_Å": 3.21}, "W": {"count": 7, "shortest_Å": 3.05, "mean_Å": 3.29}}, "charge_e": 1.71, "volume_Å³": 16.8, "moment_μB": 0.0, "atoms_near": "N -1.36 -1.91 -0.59; N 0.29 1.66 1.77; N -2.38 0.65 0.44; N 1.38 -2.13 0.42; N -0.27 2.34 -1.05; N -1.27 0.45 -2.30; Ru -0.59 -2.64 1.20; W 0.31 1.40 -2.69; N 1.46 -0.20 -2.68; W 1.64 -1.34 2.30; Ru 2.61 1.04 -1.49; W -2.24 2.04 -1.02; W 3.02 -1.06 -0.31; Ru -1.76 1.81 2.06; Ru 0.08 0.23 3.29; W -3.04 -1.27 0.36; Ru 2.48 1.94 1.11; W -2.21 -1.19 -2.44"}, "host_atoms_displaced_over_1_Å_at_the_start": {}, "rise_in_the_cell's_pressure_on_insertion_GPa": 4.35, "estimated_change_at_a_relaxed_volume_eV": {"solution_energy": -0.32, "barrier": -0.04}, "at_the_top": {"neighbours": {"N": {"count": 5, "shortest_Å": 2.36, "mean_Å": 2.55}, "Ru": {"count": 3, "shortest_Å": 2.9, "mean_Å": 3.21}, "W": {"count": 7, "shortest_Å": 3.04, "mean_Å": 3.25}}, "charge_e": 1.65, "volume_Å³": 18.4, "moment_μB": 0.0, "atoms_near": "N 1.51 -1.18 1.38; N -2.52 -0.45 -0.10; N -0.79 1.61 -1.83; N 1.89 0.73 -1.60; N -1.75 1.57 1.30; Ru -0.25 -1.77 2.29; W -2.39 0.64 -1.77; W 0.90 2.48 -1.59; Ru -2.04 -2.43 0.06; W 1.81 -1.23 -2.34; W -2.64 -0.22 1.89; W 3.17 -0.82 0.24; N 1.06 -2.77 -1.52; N -2.06 -1.79 -2.00; W 2.14 0.28 2.62; N 0.38 3.45 -0.02; W -1.57 3.10 0.07; N 0.19 -0.58 -3.43; N 0.99 1.97 2.70; Ru 3.13 1.66 -0.19"}, "moving_most_across_the_top": "the guest", "at_the_end": {"neighbours": {"N": {"count": 7, "shortest_Å": 2.53, "mean_Å": 2.66}, "Ru": {"count": 3, "shortest_Å": 2.84, "mean_Å": 3.21}, "W": {"count": 10, "shortest_Å": 2.94, "mean_Å": 3.67}}, "charge_e": 1.75, "volume_Å³": 18.3, "moment_μB": 0.0}, "jump_Å": 2.72, "neighbours_left_behind": 9, "other_atoms_that_moved_over_1_Å": ["N 1.7", "W 1.2", "W 1.2", "Ru 1.1", "W 1.0"], "band": [[0.0, 0.0], [0.1, 0.19], [0.1, 0.42], [0.3, 0.14], [0.5, 0.57], [0.7, 1.63], [1.4, 2.09], [2.3, 1.72], [2.6, 1.35], [2.7, 1.07], [2.7, 0.91]], "other_bands'_tops_eV": ["2.45 (unfinished)"], "moved_with_spin": false, "rise_in_the_cell's_pressure_from_start_to_top_GPa": 0.23}}, {"cell": 1, "took_the_site_of_a_host_atom": "Ru", "solution_energy_eV": {"r²SCAN": -3.35, "PBEsol": -3.61, "RPBE": -2.57}, "barrier_eV": {"r²SCAN": 3.32, "PBEsol": 3.59, "RPBE": 2.98}, "top_over_the_element_eV": {"r²SCAN": -0.02, "PBEsol": -0.02, "RPBE": 0.41}, "end_over_start_eV": {"r²SCAN": 3.16, "PBEsol": 3.31, "RPBE": 2.72}, "log10_of_the_hop's_rate_per_s": {"100 °C": {"r²SCAN": -32.0, "PBEsol": -35.6, "RPBE": -27.4, "spread": 8.2}, "400 °C": {"r²SCAN": -11.7, "PBEsol": -13.7, "RPBE": -9.2, "spread": 4.5}}, "in_r²SCAN": {"start's_distance_from_the_void_Å": 2.0, "at_the_start": {"neighbours": {"N": {"count": 6, "shortest_Å": 2.45, "mean_Å": 2.76}, "Ru": {"count": 7, "shortest_Å": 2.9, "mean_Å": 3.32}, "W": {"count": 6, "shortest_Å": 3.11, "mean_Å": 3.57}}, "charge_e": 1.74, "volume_Å³": 19.0, "moment_μB": 0.0, "atoms_near": "N 1.39 1.48 1.37; N -2.48 -0.06 0.11; N -0.12 -0.77 2.49; Ru 0.31 -1.83 -2.22; N 0.66 -2.89 -0.45; N 2.59 -1.09 1.08; N -1.64 -1.84 -1.74; Ru -2.14 -0.96 1.93; W 1.64 0.04 2.64; Ru -0.39 2.35 -2.04; Ru -1.77 -0.06 -2.69; Ru 1.15 0.45 -3.01; N -2.22 2.61 0.47; W -2.88 1.59 -1.12; W 2.57 -2.41 -0.44"}, "host_atoms_displaced_over_1_Å_at_the_start": {"N": 1, "Ru": 3, "W": 2}, "rise_in_the_cell's_pressure_on_insertion_GPa": 0.7, "estimated_change_at_a_relaxed_volume_eV": {"solution_energy": -0.01, "barrier": -0.27}, "at_the_top": {"neighbours": {"N": {"count": 6, "shortest_Å": 2.36, "mean_Å": 2.65}, "Ru": {"count": 6, "shortest_Å": 2.7, "mean_Å": 3.28}, "W": {"count": 7, "shortest_Å": 3.1, "mean_Å": 3.62}}, "charge_e": 1.65, "volume_Å³": 18.8, "moment_μB": 0.0, "atoms_near": "N 2.00 -1.13 -0.52; N -1.69 1.82 0.00; N -1.44 -0.13 -2.25; Ru -1.12 1.34 2.06; N -2.11 -1.44 0.94; Ru 1.51 0.03 -2.30; N 0.94 1.09 2.41; N 0.92 -1.51 2.23; W -2.86 0.54 -1.07; Ru -0.61 1.73 -2.65; W 1.68 -2.62 0.85; W -0.98 -1.86 2.49; Ru -0.42 -1.74 -2.82; N 0.07 -3.54 0.56"}, "moving_most_across_the_top": "the guest", "at_the_end": {"neighbours": {"N": {"count": 6, "shortest_Å": 2.37, "mean_Å": 2.67}, "Ru": {"count": 6, "shortest_Å": 2.81, "mean_Å": 3.14}, "W": {"count": 5, "shortest_Å": 3.06, "mean_Å": 3.39}}, "charge_e": 1.62, "volume_Å³": 18.0, "moment_μB": 0.0}, "jump_Å": 2.86, "neighbours_left_behind": 12, "other_atoms_that_moved_over_1_Å": ["N 1.3", "W 1.3", "Ru 1.0"], "band": [[0.0, 0.0], [0.1, 0.1], [0.2, 0.55], [0.5, 1.35], [0.8, 2.14], [1.3, 2.81], [1.8, 3.2], [2.2, 3.31], [2.6, 3.27], [2.9, 3.21]], "other_bands'_tops_eV": ["3.53", "2.70 (to no well)"], "proposed_paths_that_gave_no_band": 1, "moved_with_spin": false, "rise_in_the_cell's_pressure_from_start_to_top_GPa": 3.34}}, {"cell": 2, "took_the_site_of_a_host_atom": "Ru", "solution_energy_eV": {"r²SCAN": -0.22, "PBEsol": -0.16, "RPBE": -0.02}, "barrier_eV": {"r²SCAN": 2.32, "PBEsol": 2.53, "RPBE": 2.05}, "top_over_the_element_eV": {"r²SCAN": 2.1, "PBEsol": 2.37, "RPBE": 2.03}, "end_over_start_eV": {"r²SCAN": 1.98, "PBEsol": 1.93, "RPBE": 1.78}, "log10_of_the_hop's_rate_per_s": {"100 °C": {"r²SCAN": -18.4, "PBEsol": -21.3, "RPBE": -14.8, "spread": 6.5}, "400 °C": {"r²SCAN": -4.2, "PBEsol": -5.8, "RPBE": -2.2, "spread": 3.6}}, "in_r²SCAN": {"start's_distance_from_the_void_Å": 2.0, "at_the_start": {"neighbours": {"N": {"count": 5, "shortest_Å": 2.35, "mean_Å": 2.56}, "Ru": {"count": 9, "shortest_Å": 3.02, "mean_Å": 3.32}, "W": {"count": 7, "shortest_Å": 2.87, "mean_Å": 3.6}}, "charge_e": 1.58, "volume_Å³": 17.4, "moment_μB": 0.0, "atoms_near": "N 1.55 -0.20 1.76; N 2.28 0.12 -0.99; N -1.40 1.94 -0.72; N 0.79 -2.32 -0.95; N -2.78 -0.45 -0.15; W -2.11 0.46 -1.89; Ru 2.67 1.23 0.68; Ru 0.60 1.42 2.60; Ru 0.34 -1.56 2.62; Ru -2.10 -2.01 1.02; Ru 0.06 3.08 0.14; W -1.19 -2.35 -1.65; W 2.09 -1.45 -2.24; Ru -1.90 0.19 2.84; W 0.04 -3.47 0.61; Ru 2.01 1.72 -2.35"}, "host_atoms_displaced_over_1_Å_at_the_start": {"N": 2, "Ru": 2}, "rise_in_the_cell's_pressure_on_insertion_GPa": 5.3, "estimated_change_at_a_relaxed_volume_eV": {"solution_energy": -0.48, "barrier": -0.45}, "at_the_top": {"neighbours": {"N": {"count": 4, "shortest_Å": 2.35, "mean_Å": 2.55}, "Ru": {"count": 10, "shortest_Å": 2.48, "mean_Å": 3.25}, "W": {"count": 4, "shortest_Å": 3.38, "mean_Å": 3.42}}, "charge_e": 1.46, "volume_Å³": 17.5, "moment_μB": 0.0, "atoms_near": "N -0.27 0.27 -2.31; Ru -1.31 -1.64 1.32; N -2.29 1.07 -0.24; N 0.55 2.35 0.82; Ru 1.85 -0.24 1.94; N 2.27 -1.52 0.38; Ru 1.42 1.40 -2.03; Ru -3.06 -0.63 -0.97; Ru -1.79 1.78 -2.09; W 2.45 2.32 0.27; N -1.72 1.73 2.35; W -1.03 -1.39 -2.92; W 0.29 1.93 2.83; Ru 1.20 -3.11 0.87; W -3.07 0.50 1.54; Ru 3.33 -0.54 -1.00; Ru -0.97 -3.30 -0.84"}, "moving_most_across_the_top": "the guest", "at_the_end": {"neighbours": {"N": {"count": 4, "shortest_Å": 2.33, "mean_Å": 2.49}, "Ru": {"count": 7, "shortest_Å": 2.53, "mean_Å": 3.03}, "W": {"count": 6, "shortest_Å": 3.15, "mean_Å": 3.47}}, "charge_e": 1.4, "volume_Å³": 16.9, "moment_μB": 0.0}, "jump_Å": 3.29, "neighbours_left_behind": 14, "other_atoms_that_moved_over_1_Å": ["W 2.5"], "band": [[0.0, 0.0], [0.0, 0.47], [0.2, 0.4], [0.3, 0.97], [1.8, 2.25], [2.5, 2.36], [3.3, 1.95]], "moved_with_spin": false, "rise_in_the_cell's_pressure_from_start_to_top_GPa": 2.1}}, {"cell": 2, "took_the_site_of_a_host_atom": "Ru", "solution_energy_eV": {"r²SCAN": 0.27, "PBEsol": 0.39, "RPBE": 0.55}, "barrier_eV": {"r²SCAN": 2.46, "PBEsol": 2.46, "RPBE": 2.07}, "top_over_the_element_eV": {"r²SCAN": 2.73, "PBEsol": 2.85, "RPBE": 2.61}, "end_over_start_eV": {"r²SCAN": 1.19, "PBEsol": 1.05, "RPBE": 0.9}, "log10_of_the_hop's_rate_per_s": {"100 °C": {"r²SCAN": -20.3, "PBEsol": -20.3, "RPBE": -15.0, "spread": 5.3}, "400 °C": {"r²SCAN": -5.3, "PBEsol": -5.3, "RPBE": -2.3, "spread": 3.0}}, "in_r²SCAN": {"start's_distance_from_the_void_Å": 1.3, "at_the_start": {"neighbours": {"N": {"count": 4, "shortest_Å": 2.56, "mean_Å": 2.68}, "Ru": {"count": 11, "shortest_Å": 2.7, "mean_Å": 3.15}, "W": {"count": 6, "shortest_Å": 3.28, "mean_Å": 3.52}}, "charge_e": 1.41, "volume_Å³": 16.8, "moment_μB": 0.0, "atoms_near": "N 1.25 -0.81 -2.07; N -1.96 1.60 0.86; N -1.30 1.22 -2.02; Ru -1.98 -1.84 -0.03; Ru 0.20 -0.43 2.68; N -1.58 -1.20 1.98; Ru 2.03 1.17 1.56; Ru -0.13 2.68 -0.93; Ru 2.18 -1.63 1.37; Ru -0.21 2.57 1.81; Ru -0.47 -2.05 -2.41; Ru 2.02 1.28 -2.16; W 0.03 0.35 -3.26; Ru 0.54 -3.24 -0.20; N -3.34 -0.13 -0.67; W 2.71 -1.78 -1.17; W -2.52 -0.44 -2.39; W -2.29 0.68 2.65"}, "host_atoms_displaced_over_1_Å_at_the_start": {"N": 1, "Ru": 1}, "rise_in_the_cell's_pressure_on_insertion_GPa": 5.15, "estimated_change_at_a_relaxed_volume_eV": {"solution_energy": -0.45, "barrier": -0.35}, "at_the_top": {"neighbours": {"N": {"count": 2, "shortest_Å": 2.36, "mean_Å": 2.42}, "Ru": {"count": 10, "shortest_Å": 2.64, "mean_Å": 3.07}, "W": {"count": 4, "shortest_Å": 3.11, "mean_Å": 3.5}}, "charge_e": 1.38, "volume_Å³": 17.3, "moment_μB": 0.0, "atoms_near": "N -1.54 -0.69 -1.66; N -2.15 0.08 1.23; Ru -0.50 0.46 2.55; Ru 1.85 -0.81 1.95; Ru 2.71 0.95 0.05; Ru 2.12 -0.72 -1.85; Ru 0.36 3.04 0.17; Ru 0.10 -3.08 -0.07; W -0.06 -1.66 -2.62; Ru 0.86 2.05 -2.23; W -3.08 0.28 -0.58; Ru -2.19 2.14 0.98; N 1.39 -2.61 -1.52; Ru -1.85 2.39 -1.69; N 2.64 1.23 -1.92; Ru -0.11 -2.26 2.69"}, "moving_most_across_the_top": "Ru, 3.1 Å from the guest", "at_the_end": {"neighbours": {"N": {"count": 2, "shortest_Å": 2.38, "mean_Å": 2.43}, "Ru": {"count": 11, "shortest_Å": 2.68, "mean_Å": 3.11}, "W": {"count": 4, "shortest_Å": 3.09, "mean_Å": 3.53}}, "charge_e": 1.36, "volume_Å³": 16.8, "moment_μB": 0.0}, "jump_Å": 2.34, "neighbours_left_behind": 9, "other_atoms_that_moved_over_1_Å": ["W 2.8", "Ru 2.8", "Ru 2.7"], "band": [[0.0, 0.0], [0.2, 0.73], [0.2, 1.1], [0.3, 1.2], [0.4, 0.46], [0.5, 1.07], [0.8, 1.37], [1.4, 1.98], [2.0, 2.49], [2.3, 1.6], [2.3, 1.28]], "other_bands'_tops_eV": ["4.04"], "moved_with_spin": false, "rise_in_the_cell's_pressure_from_start_to_top_GPa": 1.73}}, {"cell": 3, "solution_energy_eV": {"r²SCAN": -3.75, "PBEsol": -3.55, "RPBE": -3.31}, "barrier_eV": {"r²SCAN": 3.56, "PBEsol": 3.31, "RPBE": 3.13}, "top_over_the_element_eV": {"r²SCAN": -0.19, "PBEsol": -0.23, "RPBE": -0.18}, "end_over_start_eV": {"r²SCAN": 3.45, "PBEsol": 3.17, "RPBE": 3.02}, "log10_of_the_hop's_rate_per_s": {"100 °C": {"r²SCAN": -35.2, "PBEsol": -31.8, "RPBE": -29.4, "spread": 5.8}, "400 °C": {"r²SCAN": -13.5, "PBEsol": -11.6, "RPBE": -10.3, "spread": 3.2}}, "host_settled_in_another_run_by_eV": {"r²SCAN": 0.34}, "in_r²SCAN": {"start's_distance_from_the_void_Å": 1.0, "at_the_start": {"neighbours": {"N": {"count": 7, "shortest_Å": 2.34, "mean_Å": 2.7}, "Ru": {"count": 7, "shortest_Å": 3.04, "mean_Å": 3.4}, "W": {"count": 7, "shortest_Å": 3.15, "mean_Å": 3.57}}, "charge_e": 1.79, "volume_Å³": 18.1, "moment_μB": 0.0, "atoms_near": "N 0.48 0.48 -2.24; N -1.98 0.69 -1.40; N -0.48 2.06 1.39; N -1.62 -1.98 0.13; N 2.90 -0.23 0.01; N -0.62 -1.10 2.66; Ru 2.38 1.06 -1.56; N 1.87 2.45 0.03; W -0.67 0.86 2.95; Ru 0.04 -3.19 0.13; Ru -2.39 -1.45 -1.59; Ru 1.27 -1.74 2.43; N 2.11 -1.84 -1.70; W 0.06 3.28 -0.11; W 2.38 -2.25 0.24; Ru -2.94 -1.26 1.43"}, "host_atoms_displaced_over_1_Å_at_the_start": {"N": 2, "Ru": 2}, "rise_in_the_cell's_pressure_on_insertion_GPa": 4.24, "estimated_change_at_a_relaxed_volume_eV": {"solution_energy": -0.39, "barrier": -0.39}, "at_the_top": {"neighbours": {"N": {"count": 5, "shortest_Å": 2.32, "mean_Å": 2.44}, "Ru": {"count": 10, "shortest_Å": 2.84, "mean_Å": 3.61}, "W": {"count": 6, "shortest_Å": 2.89, "mean_Å": 3.5}}, "charge_e": 1.73, "volume_Å³": 18.4, "moment_μB": 0.0, "atoms_near": "N 0.44 -2.21 -0.57; N -0.08 0.74 -2.26; N -1.96 1.27 -0.52; N 1.22 -1.02 1.93; N 1.49 2.07 0.55; Ru -0.47 -1.55 -2.33; W 1.73 0.93 2.12; Ru -1.90 1.68 1.42; W -2.04 0.79 -2.48; W 0.76 -2.91 1.42; Ru -3.00 -0.78 1.77; W 0.05 3.35 1.27"}, "moving_most_across_the_top": "the guest", "at_the_end": {"neighbours": {"N": {"count": 5, "shortest_Å": 2.38, "mean_Å": 2.52}, "Ru": {"count": 8, "shortest_Å": 2.84, "mean_Å": 3.35}, "W": {"count": 6, "shortest_Å": 2.95, "mean_Å": 3.49}}, "charge_e": 1.68, "volume_Å³": 17.7, "moment_μB": 0.0}, "jump_Å": 2.67, "neighbours_left_behind": 13, "other_atoms_that_moved_over_1_Å": ["Ru 2.5"], "band": [[0.0, 0.0], [0.1, 0.53], [0.0, 0.7], [0.1, 1.44], [0.1, 1.72], [0.1, 2.0], [0.1, 1.73], [0.6, 2.26], [1.4, 3.26], [2.1, 3.63], [2.7, 3.5]], "moved_with_spin": false, "rise_in_the_cell's_pressure_from_start_to_top_GPa": 2.0}}, {"cell": 3, "doubts": ["Some of these results are doubtful; see the notes after them."], "solution_energy_eV": {"r²SCAN": -3.1, "PBEsol": -2.98, "RPBE": -2.7}, "barrier_eV": {"r²SCAN": 4.62, "PBEsol": 4.76, "RPBE": 4.37}, "top_over_the_element_eV": {"r²SCAN": 1.52, "PBEsol": 1.78, "RPBE": 1.67}, "end_over_start_eV": {"r²SCAN": 4.2, "PBEsol": 4.21, "RPBE": 3.81}, "log10_of_the_hop's_rate_per_s": {"100 °C": {"r²SCAN": -49.6, "PBEsol": -51.4, "RPBE": -46.1, "spread": 5.3}, "400 °C": {"r²SCAN": -21.5, "PBEsol": -22.5, "RPBE": -19.6, "spread": 2.9}}, "host_settled_in_another_run_by_eV": {"r²SCAN": 0.12}, "in_r²SCAN": {"start's_distance_from_the_void_Å": 1.2, "at_the_start": {"neighbours": {"N": {"count": 6, "shortest_Å": 2.53, "mean_Å": 2.76}, "Ru": {"count": 9, "shortest_Å": 2.96, "mean_Å": 3.5}, "W": {"count": 7, "shortest_Å": 3.26, "mean_Å": 3.57}}, "charge_e": 1.77, "volume_Å³": 18.8, "moment_μB": 0.0, "atoms_near": "N 1.64 1.26 -1.45; N -1.90 0.45 -1.69; N -1.93 1.14 1.31; N -1.88 -1.82 0.85; Ru 0.72 -2.38 -1.61; Ru 2.82 0.92 0.10; N 0.54 -0.79 -2.82; N 1.30 -1.79 2.23; W -2.06 -0.68 2.43; Ru -0.26 1.68 2.78; W -2.78 1.77 -0.43; N -1.39 -2.39 -2.04; Ru 3.10 -1.48 -0.53; Ru -0.97 1.97 -2.81"}, "host_atoms_displaced_over_1_Å_at_the_start": {"N": 6, "Ru": 3, "W": 1}, "rise_in_the_cell's_pressure_on_insertion_GPa": 5.33, "estimated_change_at_a_relaxed_volume_eV": {"solution_energy": -0.46, "barrier": -0.27}, "at_the_top": {"neighbours": {"N": {"count": 4, "shortest_Å": 2.5, "mean_Å": 2.78}, "Ru": {"count": 7, "shortest_Å": 2.45, "mean_Å": 3.29}, "W": {"count": 6, "shortest_Å": 3.13, "mean_Å": 3.65}}, "charge_e": 1.49, "volume_Å³": 19.8, "moment_μB": 0.0, "atoms_near": "Ru -0.81 2.25 0.51; N -0.15 1.99 -1.52; N 0.53 -1.45 2.15; Ru -0.15 -2.16 -1.70; Ru 2.30 -1.00 1.31; N -0.27 -0.45 -2.78; W 0.67 -2.96 0.75; N -2.72 -1.38 0.77; N -2.75 0.80 -1.63; N -2.74 1.60 1.32; W 0.80 1.21 -3.15"}, "moving_most_across_the_top": "the guest", "at_the_end": {"neighbours": {"N": {"count": 5, "shortest_Å": 2.49, "mean_Å": 2.76}, "Ru": {"count": 7, "shortest_Å": 2.69, "mean_Å": 3.16}, "W": {"count": 6, "shortest_Å": 3.19, "mean_Å": 3.55}}, "charge_e": 1.54, "volume_Å³": 18.8, "moment_μB": 0.0}, "jump_Å": 2.38, "neighbours_left_behind": 13, "other_atoms_that_moved_over_1_Å": ["Ru 2.5", "Ru 2.3", "Ru 1.1"], "band": [[0.0, 0.0], [0.3, 0.48], [0.3, 1.81], [0.3, 2.5], [0.3, 3.35], [0.4, 4.18], [0.5, 4.36], [0.9, 4.72], [1.7, 4.45], [2.2, 4.29], [2.4, 4.18]], "other_bands'_tops_eV": ["6.19 (unfinished)"], "moved_with_spin": false, "rise_in_the_cell's_pressure_from_start_to_top_GPa": 1.34}, "notes_on_the_results": {"doubts": ["The guest was still finding lower places when its search ended, so fewer ways out of the last were tried."]}}], "run_times": ["a search for paths on the learned potential PET-MAD-S 1.6 (109 atoms): 4,999 s on 16 vCPUs (AMD EPYC).", "r²SCAN relaxations and elastic bands in our DFT code, for a guest in a void, 15 runs (109 atoms): 20 to 182 s each on one H100.", "searches for saddles and their ends with a learned potential, and not DFT, 10 runs (109 atoms): 4 to 120 s each on one shared H100.", "searches for lower electronic states, and single points in r²SCAN, PBEsol and RPBE, in our DFT code, 7 runs (108 to 109 atoms): 50 to 138 s each on one H100.", "a search for paths on the learned potential PET-MAD-S 1.6, 3 runs (109 atoms): 1,805 to 3,051 s each on 4 vCPUs (AMD EPYC).", "r²SCAN relaxation of an element's crystal in our DFT code (4 atoms): 338 s on 8 vCPUs (AMD EPYC).", "PBEsol relaxation of an element's crystal in our DFT code (4 atoms): 19 s on 8 vCPUs (AMD EPYC).", "RPBE relaxation of an element's crystal in our DFT code (4 atoms): 20 s on 8 vCPUs (AMD EPYC).", "searches for lower electronic states, and single points in r²SCAN, PBEsol and RPBE, in our DFT code, 2 runs (108 atoms): 39 to 40 s each on one H200."]}